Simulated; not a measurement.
{"formula": "MgAl2O4", "space_group": "Imma", "property": "orbital make-up of the electronic states", "method": {"name": "r²SCAN, with Löwdin's projections of the states", "program": "our DFT code", "known_error": "In our tests on 61 crystals, our DFT code and VASP agreed within 0.05 eV on a centre and 1 point on a share nine times in ten, but another choice of orbitals often changes a share by 10 to 60% of itself, and typically moves a centre by 0.1 eV, or by 0.3 for an early metal's d and 0.7 for a metal's p."}, "notes": ["Our DFT code projects the states on free atoms' orbitals, made orthogonal by Löwdin's method, and our own script averages over energy, so counts and shares are approximate.", "A shell's centre is the mean energy of the middle 80% of its filled states, over all its element's atoms, and its marks are the means around their 10% and 90% points. Its count includes its share of the bonds, so a formally empty shell has one too.", "What a shell has below the lowest energy that is counted, as in the 2s bands of N, O and F, is left out, so its count can be short.", "Energies are from the valence-band top, and states are counted down to −12 eV. A shell may have gaps between its marks, so its centre is a mean and needn't be a level. Weight in a distant band can pull a mark far out, and the centre too.", "The shares of the highest filled and the lowest empty state are means over any states that are degenerate with them. Those within 0.3 eV can differ, since a flatter band nearby can outweigh that state.", "The remaining notes are on the crystal's structure and ground state.", "The gap in r²SCAN is typically 20 to 30% too narrow, by our tests."], "caution": "Some of these results are doubtful; see the notes after them.", "structure": {"cell": {"a": 5.65, "b": 5.715, "c": 8.04}, "sites": [["Mg", "4c", 0.25, 0.25, 0.25], ["Al", "4a", 0, 0, 0], ["Al", "4e", 0, 0.25, 0.6345], ["O", "8h", 0, 0.0008, 0.2346], ["O", "8i", 0.2354, 0.25, 0.9966]], "relaxed_in": "r²SCAN", "starting_structure": "a calculated one from the Materials Project"}, "values": {"filled_shells": {"Al 3p": {"electrons_per_atom": 0.7, "centre_eV": -3.62, "lower_mark_eV": -5.4, "upper_mark_eV": -1.9}, "O 2p": {"electrons_per_atom": 5.3, "centre_eV": -2.34, "lower_mark_eV": -4.9, "upper_mark_eV": -0.5}}, "shares_within_0.3_eV_of_the_valence_band_top_percent": {"O 2p": 98, "Al 3p": 1, "the rest": 2}, "shares_within_0.3_eV_of_the_conduction_band_bottom_percent": {"Al 3p": 7, "O 2p": 3, "the rest": 91}, "shares_of_the_highest_filled_state_percent": {"O 2p": 98, "the rest": 1}, "shares_of_the_lowest_empty_state_percent": {"Al 3p": 4, "the rest": 96}}, "ground_state": {"method": "r²SCAN", "program": "our DFT code", "energy_above_hull_meV_per_atom": 39, "magnetic_order": "none"}, "notes_on_the_results": {"notes": ["The rest of the states lies in shells that aren't named, such as most elements' outer s, or in no orbital, as between the atoms. At the conduction-band bottom it is so large that the named shells are a poor description. Most metals' empty p shells aren't projected on, so their neighbours' counts and shares take in part of that weight.", "The remaining notes are on the crystal's structure and ground state.", "The crystal lies 39 meV per atom above another structure of this formula, a measured one (COD 9005807) in space group Fd-3m."]}, "run_times": {"this_property": ["Our DFT code, r²SCAN single point with density of states (14 atoms, 6×6×6 k-mesh, 14×14×14 k-mesh for the density of states): 17 s on 16 vCPUs (AMD EPYC)."]}}